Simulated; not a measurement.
{"formula": "YTiO3", "space_group": "Pnma", "property": "relaxed structure and ground state", "method": {"name": "PBEsol", "program": "dft", "in_general": "The crystal is relaxed with density functional theory in a plane-wave PAW code, using PBEsol, a GGA functional, with spin. DFT starts from a learned potential's guess (PET-MAD or PET-OMat) where that lies near the starting structure, and from the starting structure too where the guess goes far. A few collinear magnetic orders are tried wherever a moment survives, and the relaxation keeps the starting symmetry unless such an order lowers it. All this is at 0 K, for perfectly ordered crystals, without zero-point energy, spin–orbit coupling, a Hubbard U or long-range dispersion forces.", "caveats": ["The ground state's runs didn't search the filling of the open d or f shell, so a state of lower energy, perhaps with a gap, may have been missed."]}, "caution": "Some of these results are doubtful; see the notes after them.", "values": {"volume_Å3_per_atom": 11.27, "density_g_per_cm3": 5.45, "formation_energy_eV_per_atom": -3.313, "band_gap_eV": 0.0, "magnetic_order": "ferromagnetic", "net_spin_moment_μB_per_formula_unit": 1.0, "largest_atomic_spin_moment_μB": 0.6}, "structure": {"cell": {"a": 5.649, "b": 7.576, "c": 5.264}, "sites": [["Y", "4c", 0.073, 0.25, 0.4776], ["Ti", "4a", 0, 0, 0], ["O", "4c", 0.4548, 0.25, 0.6206], ["O", "8d", 0.198, 0.5573, 0.6899]], "relaxed_in": "PBEsol", "starting_structure": "a measured one from the Crystallography Open Database", "before_relaxation": {"space_group": "Pnma", "cell": {"a": 5.689, "b": 7.609, "c": 5.335}, "sites": [["Y", "4c", 0.0734, 0.25, 0.4789], ["Ti", "4a", 0, 0, 0], ["O", "4c", 0.4575, 0.25, 0.6209], ["O", "8d", 0.1906, 0.5582, 0.6903]]}}, "measured": ["Measured at 293 K: a = 5.689 Å, b = 7.609 Å and c = 5.335 Å (Hester et al., Acta Crystallographica B, 1997; COD 2101923). The relaxed volume is 2.5% smaller. In the measured cell, the relaxed fractional coordinates put every atom within 0.05 Å of its measured place."], "notes_on_the_results": {"notes": ["Relaxed YTiO₃: space group Pnma, 20 atoms in the primitive cell, 11.27 Å³ per atom, 5.45 g/cm³", "Neighbours: Y has 8 O at 2.22 to 2.68 Å [1 more O at 3.22 Å]. Ti has 6 O (2 at 2.01, 2 at 2.02 and 2 at 2.03 Å) [TiO₆ octahedron, angles 87 to 93°]. O1 has 2 Ti at 2.01 Å (140° apart) and 2 Y at 2.22 and 2.28 Å. O2 has 2 Ti at 2.02 and 2.03 Å (145° apart) and 3 Y (1 at 2.29, 1 at 2.47 and 1 at 2.68 Å). The shortest Y–Ti distance is 3.07 Å, Y–Y 3.70 Å and Ti–Ti 3.79 Å.", "Formation energy: −3.313 eV per atom, from hcp Y (space group P6_3/mmc), ω-Ti (space group P6/mmm; PBEsol puts this form 14 meV per atom lower than hcp Ti) and O₂ molecules.", "Magnetism: undecided, since the lowest states are too close to rank with confidence. One has opposed spins and no net moment, and the results here are for another, which is ferromagnetic, with a net moment of 1.00 μB per formula unit (μ₀M = 0.207 T). The pairs that O bridges at over 140° are Ti–O–Ti at 3.79 Å (140°) and 3.86 Å (145°). The moments within atomic spheres, whose radii are about 0.4 of each atom's shortest bond and so grow with it, are Ti 0.60 μB.", "This is the lowest state found from 19 collinear starts. On the structure relaxed from parallel spins, rougher runs with fewer k-points give the states these energies in meV per Ti, by the share of Ti–Ti pairs that are opposed: parallel, 0; half at 3.79 Å, none at 3.86 Å and none at 5.26 Å, +4.0; all at 3.79 Å, none at 3.86 Å and none at 5.26 Å, +10.8; none at 3.79 Å, 1/4 at 3.86 Å and half at 5.26 Å, +11.5. With each relaxed and with the full k-points, the best other state of short period lies 7.1 meV per Ti higher. An order that turns over less often, as with two layers up and two down, or unevenly, as with one spin in four, lies closer to parallel spins, at +2.6 meV per Ti with the full k-points, but isn't counted as the best other state. The list leaves out further states, from +22 up.", "Band gap (PBEsol): none, as the valence and conduction bands overlap, by at least 0.36 eV. The density of states at the Fermi level, averaged over about 0.1 eV, is 0.29 per eV per atom. Its spin polarisation is 92%, in favour of the majority spin. It is on the verge of being a half-metal, and isn't counted as one: the minority spin has a gap of 3.86 eV, with the Fermi level within 0.05 eV of its upper edge."]}, "run_times": {"this_calculation": ["PBEsol single point, 10 runs (20 atoms): from 4 s (90 k-points, light settings) to 26 s (90 k-points, spin-polarised, light settings) on 4 vCPUs (AMD EPYC), summing to 2.8 min.", "PBEsol single point, 18 runs (spin-polarised): from 8 s (40 atoms, 48 k-points, light settings) to 1.9 min (40 atoms, 200 k-points) on 16 vCPUs, summing to 9.9 min.", "PBEsol relaxation, 4 runs (spin-polarised): from 40 s (20 atoms, 180 k-points, 8 steps) to 5.0 min (40 atoms, 96 k-points, 9 steps) on 16 vCPUs, summing to 9.1 min.", "PBEsol single point with band energies, 3 runs (20 atoms, 400 k-points, spin-polarised): from 22 s (bands at 7 k-points) to 43 s (bands at 180 k-points) on 16 vCPUs (AMD EPYC), summing to 89 s.", "Together these used 5.6 vCPU-hours."]}}